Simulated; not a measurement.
{"formula": "YPt3", "space_group": "Pm-3m", "property": "surface energy and work function", "of": {"face": "(1 1 0)", "terminations": ["YPt, with 2 Pt at 1.45 Å beneath it as cut", "2 Pt, with YPt at 1.45 Å beneath it as cut"]}, "method": {"name": "r²SCAN on a slab", "program": "dft", "known_error": "In our r²SCAN tests, work functions were 0.2 eV too low on average and up to 0.7 (37 faces of 16 crystals), and five elements' mean surface energies within 21% of measurement; compounds' are untested."}, "notes": ["The surface stress is rough: in our test on one face of a metal, it went from 0.8 to 1.9 N/m with the mesh and the thickness.", "The cut breaks 25.3 Pt–Pt (2.90 Å) and 25.3 Y–Pt (2.90 Å) bonds per nm², for the two new faces together.", "The slab's two sides differ, so its energy and stress are their means, and any pair of numbers is in the order of the terminations.", "The slab is bare and stoichiometric. A learned potential (PET-OMat) chose its cut and starting positions, from which r²SCAN relaxed it, with its middle held. A reconstruction may have been missed, and no other thickness was tried.", "The values leave out spin–orbit coupling."], "values": {"mean_surface_energy_J_per_m2": 1.96, "work_function_eV": [3.11, 4.82], "mean_tensile_surface_stress_averaged_over_directions_N_per_m": 1.1, "outer_atoms_move_out_from_slab_middle_A": [{"Pt": -0.2, "Y": 0.0}, {"Pt": -0.17}]}, "structure": {"cell": {"a": 4.096}, "sites": [["Y", "1a", 0, 0, 0], ["Pt", "3c", 0, 0.5, 0.5]], "relaxed_in": "r²SCAN", "starting_structure": "a measured one from the Crystallography Open Database", "slab": {"atoms": 20, "thickness_A": 14.5, "surface_cell": {"a": 4.1, "b": 5.79, "gamma": 90.0}}}, "ground_state": {"method": "r²SCAN", "program": "dft", "energy_above_hull_meV_per_atom": 0, "magnetic_order": "none"}, "notes_on_the_results": {"notes": ["Another cut of this face gives 1.88 J/m²."]}, "run_times": {"this_property": ["The learned potential PET-OMat, first guess at the structure, which DFT may not use (4 atoms): 13 s on 4 vCPUs (Intel Xeon).", "The learned potential PET-OMat, screening and relaxations of candidate slabs, 3 runs (at most 112 atoms): from 24 s (1 face) to 87 s (8 faces) on 16 vCPUs, summing to 2.3 min.", "r²SCAN relaxation in a fixed cell, 2 runs (cell with vacuum, 4 steps): 49 s (28 atoms, 49 k-points) and 1.9 min (40 atoms, 35 k-points) on 4 vCPUs.", "r²SCAN relaxation in a fixed cell, 3 runs (cell with vacuum, 4 steps): from 14 s (16 atoms, 81 k-points) to 33 s (32 atoms, 49 k-points) on 16 vCPUs (AMD EPYC), summing to 73 s.", "r²SCAN single point, 6 runs: from 16 s (4 atoms, 3,136 k-points) to 57 s (8 atoms, 1,610 k-points) on 4 vCPUs, summing to 3.2 min.", "r²SCAN single point, 3 runs (cell with vacuum): from 16 s (16 atoms, 196 k-points) to 54 s (32 atoms, 100 k-points) on 16 vCPUs (AMD EPYC), summing to 1.7 min.", "r²SCAN single point (40 atoms, 70 k-points, cell with vacuum): 4 s on one H100 GPU.", "Together these used 1.8 vCPU-hours and 4 s of an H100.", "These runs were for 5 cuts of its faces together."]}}